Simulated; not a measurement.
{"step": "Ti(N(CH3)2)2Cl2* → Ti(CH3NCH2)(N(CH3)2)Cl2* + H*", "covered_by": "N(CH3)2*, 4 in the cell, or 2.9 a nm²", "face": "Al₃Ti(110)", "about": "Part of a network of reactions for the thermal atomic layer deposition of Al3Ti on itself. The slab was cut from the crystal at rev-vdW-DF2's lattice (a = 3.833, c = 8.610 Å), and is 8.1 Å thick, with its lowest 57% of atoms held and Al outermost. In rev-vdW-DF2 it had the lowest surface energy of 23 endings of 9 low-index faces that aren't polar, each in its smallest cell, at chemical potentials midway between those of the film's equilibria with its two neighbouring solids. In rev-vdW-DF2's tests of this slab with Cl, CO and an adatom, a finer k-mesh than the energies' moved an energy of adsorption by up to 0.03 eV (1.9%), a wider cell (where the site was the same) by 0.007 eV (0.5%), and more held layers by 0.07 eV (4.5%), where the percentages are of those energies' mean size.", "method": "Plane-wave PAW DFT in our DFT code. rev-vdW-DF2 made the structures and vibrations, from starts that learned potentials proposed, and r²SCAN+rVV10, optB88-vdW and RPBE are single points on those structures. optB88-vdW is close kin to rev-vdW-DF2, so their agreement shows little. RPBE has no dispersion, so it binds large fragments too weakly, to the slab and to each other. A star marks what is adsorbed. Energies are electronic, with no zero-point energy unless they say so. PET-MAD ran with D3 dispersion. The slab is Al66Ti18, with its lowest 48 atoms held, in a cell of 1.40 nm² by 27.5 Å, with a dipole correction. Its k-mesh is 2×2 shifted for structures and 3×3 shifted for energies, which are extrapolated from a Gaussian smearing of 0.2 eV. Each energy had a search for lower electronic states. rev-vdW-DF2's also tested for a magnet, and the other methods have spin only where it found one. In a bond or a structure the slab's atoms are marked (s) and the layer's (l), and z is from the slab's highest atom under the layer alone. Atoms count as bonded within 1.22 times the sum of their covalent radii plus 0.1 Å, and hollows of different stacking aren't told apart. Wavenumbers are with the slab held still, so by the reduced mass the stretch of a bond to one of its atoms is too low, by up to about half where that atom is much the lighter. The layer is held still too, so the stretch of a heavy atom's bond to one of its light atoms can be several times too low. The layer's copies are spectators, and whatever the equation names is added to them. Every structure has that same count, which stay whole on the slab but are arranged anew, and its energy is taken against the layer alone, as its own search arranged it, which needn't be the lowest way. What is added can squeeze the spectators into the rest of a small cell, which can cost more than on a wide face at this coverage. Only a metal atom that is added, bare or in a complex, may bond to spectators, and not if one of its ligands is their like. Any other bond to one counts as another species, and so as another step. Whether such a layer would form, or last at a process's temperature, isn't tested here. Each reactant and product is at its lowest found, in a cell of its own with the whole layer. But Ti(N(CH3)2)2Cl2* was sought by landing the free molecule, so a lower form may lie behind a barrier. A path may pass through such a form, and the values still count from the given one.", "the_layer_alone_in_rev-vdW-DF2": {"copies_by_their_bonds": {"N to 2 Al": 4}}, "search": "The learned potential PET-MAD began 18 scans and 40 guesses with the bonds half made, tried tops in 112 further arrangements of the spectators, and refined the lowest. DFT tried 3 of its lowest paths, and a lower one may exist. Moves between sites, of the spectators too, are taken to be faster than the step.", "known_errors": ["Against 15 barriers of small molecules on Ru, Rh, Ir and NiAl, derived from measurements (three are those of functionals that match molecular beams, one of them RPBE), the mean absolute error was 0.41 eV (46% of the mean size) in rev-vdW-DF2, 0.50 (55%) in r²SCAN+rVV10, 0.35 (39%) in optB88-vdW and 0.16 (18%) in RPBE. On average rev-vdW-DF2 put the 7 from the gas 0.56 eV (77%) too low, the 5 splittings on the surface 0.29 eV (31%) too low and the 3 recombinations 0.28 eV (22%) too high. In rev-vdW-DF2, 29 differences between them of over 0.2 eV (0.87 on average) were 58% off, and 86% had the right sign. So rev-vdW-DF2 missed our pass mark (0.2 eV and 25%, with differences under 50% off and 85% right in sign). RPBE met it. Trends between faces are barely tested. No measured case had a halogen, a precursor or a large ligand, or was on Mo or a silicide.", "In all 26 whole reactions that were checked against tabulated enthalpies (of metal halides, carbonyls and RuO₄), all four methods put the way from the gaseous precursor to the film too far uphill, by a mean 1.6 to 1.9 eV a molecule (47% to 57% of the mean size). Their spread doesn't show this error, and how it's shared among the steps is unknown.", "That check is of clean faces. Among spectators only two values were checked, water's binding among O on Ru and CO's barrier to burning among O on Rh (with 0.44 of a layer, against the measured 0.5), and the mean absolute error was 0.18 eV (20% of the mean size) in rev-vdW-DF2, 0.33 (37%) in r²SCAN+rVV10, 0.18 (21%) in optB88-vdW and 0.27 (30%) in RPBE. These are too few for a pass.", "A lower arrangement may exist. A fragment that is no step's reactant has seldom had such a start.", "Of 161 random states and tops on covered faces, a search twice as long from another seed found one lower by over 0.1 eV for 29 (18%), by 1.12 eV at most, and only a higher one for 25. It found one for 1 of the 2 that had none.", "In 14 random cases with no spin in the narrower cells, VASP's r²SCAN+rVV10 gave the saddles' heights over their two ends within 0.008 eV of this program's on average (1.0% of their mean size), and 0.04 eV at worst."], "outcome": "The top is a saddle that was converged on DFT's forces, with a negative curvature along its mode. DFT relaxations from its two sides gave the structures before and after it. Those could stop at 0.05 eV/Å, so either may be a shelf and no true minimum.", "top_above_the_reactants_eV": {"covered": {"rev-vdW-DF2": 1.37, "r²SCAN+rVV10": 1.4, "optB88-vdW": 1.3, "RPBE": 1.41, "range": "0.11 eV, 8% of their mean size (0.10 eV without RPBE)"}, "clean": {"rev-vdW-DF2": 1.61, "r²SCAN+rVV10": 1.68, "optB88-vdW": 1.67, "RPBE": 1.71}}, "top_above_the_free_molecule_eV": {"covered": {"rev-vdW-DF2": 0.72, "r²SCAN+rVV10": 0.6, "optB88-vdW": 0.47, "RPBE": 3.63, "range": "3.16 eV, 233% of their mean size (0.25 eV without RPBE)", "signs": "agree"}, "clean": {"rev-vdW-DF2": -0.57, "r²SCAN+rVV10": -0.63, "optB88-vdW": -0.56, "RPBE": 1.54}}, "rise_of_the_top_from_the_clean_face_eV": {"rev-vdW-DF2": 1.29, "r²SCAN+rVV10": 1.22, "optB88-vdW": 1.03, "RPBE": 2.09, "range": "1.06 eV, 75% of their mean size (0.26 eV without RPBE)", "signs": "agree"}, "entrance": "PET-MAD pressed the molecule through the layer onto the slab and lifted it off in several ways, and DFT relaxed only the highest point of the lowest one or two, with the height of its centre held and springs that keep its bonds from stretching far, which can raise it. A point whose layer then moved by over 0.8 Å is passed over, so the easiest way in may be lower. It lay 5.0 Å from the slab, and at -0.20 eV against the free molecule in rev-vdW-DF2. So no clear barrier over the gas was seen, but the potential may hide one further in.", "rates": {"about": "By transition-state theory, at kT/h over the highest in free energy of the top and the two sides, with no tunnelling, diffusion or count of equivalent paths. Where two fragments meet, a constant is per site, and is to be multiplied by both coverages. The adsorbate's atoms vibrate harmonically on a rigid slab, with imaginary modes and those under 50 cm⁻¹ raised to that, which understates the entropy of what is loosely bound. They leave out the layer's own vibrations and the entropy of its arrangements. The products apart have no energy here, so no rise to them is counted.", "°C": [200, 300, 400], "forward": {"rev-vdW-DF2_zero_point_change_to_the_top_eV": -0.15, "rev-vdW-DF2_prefactor_over_the_top_at_300_°C_per_s": "7.4e+12", "log10_rate_constant_per_s": {"rev-vdW-DF2": [-0.2, 2.1, 3.8], "r²SCAN+rVV10": [-0.5, 1.9, 3.6], "optB88-vdW": [0.6, 2.8, 4.3], "RPBE": [-0.7, 1.8, 3.5], "range": [1.3, 1.0, 0.8], "range_without_RPBE": [1.1, 0.9, 0.7]}}, "from_the_gas": {"about": "Of an ideal gas that is trapped at every collision, and then either leaves or takes this step, on 15 sites a nm². It assumes a free way to where the path begins, which may be a ready hole in the layer, so the real chance may be orders of magnitude lower.", "collisions_per_site_and_s_at_10_Pa": [5600.0, 5100.0, 4700.0], "log10_chance_per_collision_if_the_way_in_is_free": {"rev-vdW-DF2": [-15.5, -14.2, -13.3], "r²SCAN+rVV10": [-14.3, -13.2, -12.4], "optB88-vdW": [-12.9, -12.0, -11.4], "RPBE": [-46.6, -39.9, -35.1], "range": [33.7, 27.9, 23.7], "range_without_RPBE": [2.6, 2.2, 1.9]}}}, "in_rev-vdW-DF2": {"apart": {"Ti(N(CH3)2)2Cl2*": "Ti to 4 Al and 1 Ti; N to 1 Al; Cl to 1 Al (×2)"}, "along_the_path": {"before": {"eV_against_the_top_on_the_structures_mesh": -1.2, "parting_C11–H12_Å": 1.11, "bonded": "Ti to 4 Al and 1 Ti; N to 1 Al; Cl to 1 Al (×2)"}, "top": {"eV_against_the_top_on_the_structures_mesh": 0.0, "parting_C11–H12_Å": 2.04, "bonded": "Ti to 4 Al and 1 Ti; N to 1 Al; H to 1 Al; Cl to 1 Al (×2)"}, "after": {"eV_against_the_top_on_the_structures_mesh": -0.18, "parting_C11–H12_Å": 2.98, "bonded": "Ti to 4 Al and 1 Ti; N to 1 Al; H to 1 Al; Cl to 1 Al (×2)"}}, "at_the_top": {"bonds_to_the_slab_Å": {"Ti1–Ti(s)": [2.87], "Ti1–Al(s)": [2.94, 3.01, 3.03, 3.11], "N6–Al(s)": [1.99], "H12–Al(s)": [1.69], "Cl20–Al(s)": [2.34], "Cl21–Al(s)": [2.52]}, "own_bonds_Å": {"Ti1–N6": 2.19, "C2–N6": 1.48, "N6–C7": 1.48, "Ti1–N15": 2.13, "C11–N15": 1.3, "N15–C16": 1.47, "Ti1–Cl20": 2.61, "Ti1–Cl21": 2.43}, "bader_charge_e": "not given, as its basins were doubtful", "work_function_eV": {"the_layer_alone": 3.23, "with_it": 3.24}, "moment_of_the_cell_μB": 0.35, "wavenumbers_cm-1": "153i 73 82 97 114 121 137 149 161 170 177 186 197 210 224 241 245 273 278 290 312 326 352 395 411 476 517 565 728 888 929 985 1008 1073 1078 1083 1089 1125 1190 1224 1353 1382 1391 1405 1418 1423 1423 1435 1440 1443 1460 1533 2880 2917 2925 2935 2980 2984 2986 3015 3038 3038 3105", "to_the_nearest_spectators_Å": ["H12–H(l) 2.23", "H3–C(l) 2.43", "Cl20–H(l) 2.62"], "structure_Å": "Ti1 0.00 0.00 1.56; C2 -0.47 -2.96 2.49; H3 -0.84 -3.88 2.02; H4 -0.59 -3.07 3.58; H5 0.59 -2.88 2.26; N6 -1.21 -1.76 2.01; C7 -2.46 -1.63 2.78; H8 -3.10 -0.87 2.34; H9 -2.25 -1.34 3.83; H10 -3.01 -2.59 2.80; C11 2.79 -0.67 2.65; H12 3.78 -2.19 1.71; H13 3.14 -0.20 1.73; H14 3.50 -0.84 3.46; N15 1.51 -0.77 2.85; C16 1.10 -1.09 4.23; H17 1.46 -2.09 4.53; H18 1.53 -0.34 4.91; H19 0.01 -1.06 4.32; Cl20 1.38 2.09 2.28; Cl21 -1.76 1.46 2.37; Ti(s) -0.10 0.09 -1.31; Al(s) 1.27 2.24 -0.04; Al(s) -1.51 -2.03 0.05; Al(s) -1.52 2.21 -0.03; Al(s) 1.24 -2.08 -0.24; Al(s) 3.94 -2.16 0.03; H(l) 4.48 -4.29 1.86; C(l) -2.34 -5.51 3.03; H(l) 0.35 4.44 1.77"}}, "notes": ["In RPBE the reactant lies above the free molecule at this structure, so barriers and rates from that state mean little there."], "doubts": ["Some of these results are doubtful; see the notes after them."], "notes_on_the_results": {"doubts": ["The top has a moment in r²SCAN+rVV10 that differs from rev-vdW-DF2's by over 2 μB, so that energy may include the slab's own magnetism.", "The top had the program's warning on its electronic state: unconfirmed state."]}, "run_times": ["a search for a fragment's layers with the learned potential PET-MAD (174 atoms): 5,195 s on 16 vCPUs (AMD EPYC).", "anneals by molecular dynamics, and relaxations with a learned potential, and not DFT (120 atoms): 124 s on one shared H100.", "relaxations with a learned potential, and not DFT (120 atoms): 2 s on one shared H100.", "rev-vdW-DF2 relaxation of a slab in our DFT code, 5 runs (120 atoms): 70 to 174 s each on 16 vCPUs (AMD EPYC).", "rev-vdW-DF2 single point on a slab in our DFT code, with a search for lower electronic states, 3 runs (120 atoms): 46 to 391 s each on 16 vCPUs (AMD EPYC).", "a search for a fragment's poses with the learned potential PET-MAD (105 atoms): 1,803 s on 16 vCPUs (Intel Xeon).", "a search for a step's saddles with the learned potential PET-MAD, 2 runs (105 to 141 atoms): 1,173 to 2,265 s each on 16 vCPUs (Intel Xeon).", "a search for a fragment's poses among spectators with the learned potential PET-MAD (141 atoms): 1,633 s on 16 vCPUs (AMD EPYC).", "rev-vdW-DF2 search for a saddle and its ends in our DFT code, with the learned potential PET-MAD choosing the steps (141 atoms): 2,154 s on 16 vCPUs (Intel Xeon).", "r²SCAN+rVV10 single point on a slab in our DFT code, with a search for lower electronic states (120 atoms): 147 s on 16 vCPUs (AMD EPYC).", "optB88-vdW single point on a slab in our DFT code, with a search for lower electronic states (120 atoms): 51 s on 16 vCPUs (AMD EPYC).", "RPBE single point on a slab in our DFT code, with a search for lower electronic states (120 atoms): 45 s on 16 vCPUs (Intel Xeon).", "rev-vdW-DF2 single point on a slab in our DFT code, with a search for lower electronic states (141 atoms): 224 s on 32 vCPUs (Intel Xeon).", "r²SCAN+rVV10 single point on a slab in our DFT code, with a search for lower electronic states (141 atoms): 1,446 s on 32 vCPUs (Intel Xeon).", "optB88-vdW single point on a slab in our DFT code, with a search for lower electronic states (141 atoms): 265 s on 32 vCPUs (Intel Xeon).", "RPBE single point on a slab in our DFT code, with a search for lower electronic states (141 atoms): 134 s on 32 vCPUs (Intel Xeon).", "rev-vdW-DF2 force constants of an adsorbate by finite differences in our DFT code, 4 runs (141 atoms): 731 to 1,344 s each on 16 vCPUs (AMD EPYC, Intel Xeon)."]}